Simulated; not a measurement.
{"formula": "C6H6N2O2S", "space_group": "P2_1/c", "property": "effective masses", "method": {"name": "r²SCAN+rVV10 without spin–orbit coupling or phonons, as the bare bands' conductivity masses, averaged over each edge's carriers at 300 K", "program": "The DFT code and BoltzTraP2 26.3.1"}, "notes": ["A carrier's mass is the harmonic mean over directions.", "The distance to the next band is the least at one k-point, among the states within 0.1 eV of the edge.", "Values are capped at 50 mₑ. A heavier mass is only rough, and the interpolation's noise can make it far too light.", "Coordinates of k are in the reciprocal axes of the conventional cell.", "The remaining notes are on the crystal's structure and ground state.", "In a crystal of molecules, the gap in r²SCAN+rVV10 was typically 35 to 45% narrower than by G₀W₀ in our tests."], "values": {"electron_mass_mₑ": 14, "electron_masses_by_direction_mₑ": {"along b": 8.6, "along c": 12, "normal to the bc plane": 47}, "electron_density_of_states_mass_mₑ": 14, "effective_density_of_conduction_states_at_300_K_per_cm3": 1.4e+21, "conduction_bottom_at": "near k = (0, 0.24, 0)", "distance_to_the_next_conduction_band_eV": 0.0, "hole_mass_mₑ": 3.6, "hole_masses_by_direction_mₑ": {"along c": 1.4, "along b": 7.4, "normal to the bc plane": "over 50"}, "hole_density_of_states_mass_mₑ": 6.4, "effective_density_of_valence_states_at_300_K_per_cm3": 4e+20, "valence_top_at": "Γ", "distance_to_the_next_valence_band_eV": 0.0}, "structure": {"cell": {"a": 8.012, "b": 9.707, "c": 9.903, "beta": 117.87}, "sites": [["C", "4e", 0.0104, 0.2055, 0.3308], ["C", "4e", 0.089, 0.7079, 0.8118], ["C", "4e", 0.2561, 0.5097, 0.6013], ["C", "4e", 0.3245, 0.118, 0.3119], ["C", "4e", 0.4282, 0.5236, 0.2107], ["C", "4e", 0.446, 0.5358, 0.6518], ["H", "4e", -0.0352, 0.2371, 0.4144], ["H", "4e", -0.0303, 0.0976, 0.3044], ["H", "4e", 0.1481, 0.5498, 0.4929], ["H", "4e", 0.3454, 0.6734, 0.9737], ["H", "4e", 0.2768, 0.509, 0.1619], ["H", "4e", 0.4944, 0.5976, 0.5864], ["O", "4e", -0.0134, 0.1288, 0.6384], ["O", "4e", 0.2726, 0.731, 0.8755], ["N", "4e", 0.193, 0.067, 0.1803], ["N", "4e", 0.4882, 0.6008, 0.1306], ["S", "4e", 0.2619, 0.2168, 0.4289]], "relaxed_in": "r²SCAN+rVV10", "starting_structure": "a measured one from the Crystallography Open Database"}, "ground_state": {"method": "r²SCAN+rVV10", "program": "dft", "energy_above_hull_meV_per_atom": 224, "magnetic_order": "none"}, "notes_on_the_results": {"notes": ["Holes, whose edge lies at Γ: 1.43 mₑ along c, 7.43 along b and over 430 normal to the bc plane, with a harmonic mean of 3.58. Their density-of-states mass, with all bands and valleys, is 6.35 mₑ. At the edge's own wavevector, the next band lies 0.20 eV lower. Among the states within 0.1 eV of the edge, that vertical distance falls to zero.", "The remaining notes are on the crystal's structure and ground state.", "Its volume ends 7% smaller than in the measured structure from which it began. The calculation leaves out thermal and zero-point expansion."], "on_the_method": {"known_error": "We have no test on crystals of molecules or on bands as narrow as its electrons' and holes', whose masses depend strongly on the functional, and whose real carriers often hop as small polarons."}}, "run_times": {"this_property": ["r²SCAN+rVV10 single point with band energies, 6 runs (68 atoms, 16 k-points): from 13 s (bands at 32 k-points) to 80 s (bands at 320 k-points) on 16 vCPUs, summing to 3.8 min.", "BoltzTraP2, band interpolation and Boltzmann transport (68 atoms, 8 bands, 310 irreducible k-points): 4 s on 4 vCPUs (AMD EPYC).", "Together these used 61 vCPU-minutes."]}}